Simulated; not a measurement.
{"material": "amorphous SiO₂/largely crystalline HfO₂ with an oxide layer of Te", "family": "dipole layers between amorphous silica and largely crystalline hafnia", "design": {"dopant": "Te", "codopant": null, "share": 50}, "added_cations_1e14_per_cm2": {"Te": 7.26}, "method": "Learned potentials made this structure. NEP89 quenched the two films, and PET-MAD relaxed them, and then, with every mass set to 25 u, melted the middle of the stack at 5000 K, held it at 3200 K for 4.5 ps, cooled it to 1400 K in 9 ps and then to 100 K, and relaxed it. r²SCAN at 500 eV (PAW, Γ point, dipole correction) then relaxed it for up to 12 steps, towards 0.12 eV/Å. Atoms tagged 0 stayed where the potentials put them, and those tagged 2 moved as one body. The undoped stacks' and crystalline oxides' values were calculated beforehand in the DFT code, with the same PAW files. A threshold shift is the vacuum step of a blank, which is the same stack with a layer of HfO₂, less this stack's.", "check_against_measurements": "This method missed its check: for six elements, differences between mean shifts were 0.32 V off, where 0.25 was allowed and predicting no change gives 0.44. That supports a large change's direction, and not its size. The other quantities are unchecked. No measured shift was compared for Te.", "limits": "There is no silicon channel, gate metal or fixed charge, and the layer was put at the interface by hand. The potentials have no explicit long-range electrostatics. PET-MAD's energies favour large dipoles more than r²SCAN's do, so it probably exaggerates differences between layers. The slab's free faces can set its gap. The melt's height is fixed by an assumed volume for each oxide, which the added thickness mostly repeats.", "note": "This is one small glass. Its step scatters from glass to glass by 0.6 to 1.2 V, depending on the layer, so only the mean of many is a prediction. A state's shares are as the DFT code divides it among the atoms, and another division would give other shares.", "zero_of_the_shifts": "The blank only adds HfO₂ to HfO₂, which should shift nothing, yet its vacuum step lies 0.26 ± 0.05 V from that of the stack with no layer, for an unknown cause. So the zero of these shifts is unsure by about that much, and those from the blank were mostly more negative than the measured ones.", "threshold_shift_of_all_cells_V": {"mean": -0.907, "standard_error": 0.072, "cells": 128, "mean_from_the_stack_with_no_layer": -0.642}, "r2SCAN": {"vacuum_step_hafnia_less_silica_eV": -0.051, "slab_gap_eV": 3.033, "highest_filled_state_shares": {"O": 0.95, "Si": 0.0, "Hf": 0.05, "Te": 0.0}, "lowest_empty_state_shares": {"O": 0.45, "Si": 0.06, "Hf": 0.02, "Te": 0.47}, "threshold_shift_V": -1.568, "largest_force_left_eV_per_angstrom": 0.103, "dopants": {"Te": {"effective_coordination_number": 3.45, "oxygen_bond_angstrom": 1.946, "share_of_its_oxygens_on_Si": 0.33, "share_of_its_oxygens_on_Hf": 0.42}}, "Si_O_Si_bridges": 40, "oxygens_on_one_Si": 17, "O_O_bonds": 0}, "structure_from_the_learned_potentials": {"cell_angstrom": [10.5, 10.5, 31.0], "elements": "O O O O O O Si Si O Si Si O Si Si O O O Si O O O O O Si O Si O O O O O O Si O O Si Si Si O Si O O O O Si O O O Si O O Si Si Si O Si O O O Si O Si O O O Si O O O Si O O O Hf O Hf O O Hf O O O O O Hf Hf O O O O O O Hf O Hf O O O O Hf O O O O O O Hf Hf Hf Hf O O Hf O O O Hf Hf O O O Hf O O O Hf Hf Hf O Hf O O O Hf Hf O O Hf O O O O O Hf Te Te O O O O O O Te O O Te Te O O O O Te Te O Te O O O", "tags": "010010110101110000001111100001100101110110010101000011100010001111111111211221122212122212112112111122211112121122222122212122222121121112112111111111111111111111111111", "positions_angstrom": [[6.141, 8.973, 7.794], [1.84, 6.214, 14.626], [9.391, 1.949, 9.554], [10.166, 5.298, 6.748], [1.091, 7.773, 10.333], [6.963, 2.756, 8.906], [8.304, 3.18, 9.676], [1.996, 10.328, 12.9], [1.742, 6.793, 5.976], [4.272, 0.014, 10.837], [8.683, 5.002, 7.354], [8.994, 0.343, 11.543], [10.31, 6.692, 18.738], [3.285, 7.054, 14.188], [5.403, 3.307, 6.949], [3.148, 7.397, 8.153], [1.824, 9.548, 8.477], [3.17, 6.574, 6.748], [3.683, 3.306, 8.926], [4.172, 9.455, 9.543], [3.8, 1.55, 10.639], [0.73, 10.372, 16.928], [1.423, 4.131, 13.195], [3.361, 3.088, 10.455], [6.886, 4.968, 10.94], [0.199, 6.823, 6.498], [8.494, 9.266, 7.07], [4.538, 7.1, 6.02], [6.724, 8.22, 5.499], [10.143, 2.368, 21.281], [4.296, 5.66, 14.524], [7.877, 6.436, 7.133], [0.592, 8.653, 9.064], [3.326, 9.965, 12.047], [10.077, 9.801, 9.547], [9.049, 0.401, 9.94], [1.242, 7.718, 11.949], [5.88, 7.438, 12.66], [7.638, 0.006, 9.308], [8.643, 1.731, 12.241], [4.747, 7.899, 13.671], [3.407, 5.007, 7.0], [8.854, 4.558, 8.928], [0.239, 6.525, 12.452], [5.357, 8.448, 6.437], [8.997, 6.655, 19.715], [4.016, 9.436, 6.779], [5.761, 0.194, 11.477], [8.147, 7.855, 6.288], [7.968, 3.675, 6.669], [6.979, 1.038, 6.961], [7.304, 10.127, 7.782], [1.065, 2.833, 12.304], [5.363, 5.398, 10.494], [0.375, 2.248, 15.332], [4.506, 4.257, 7.915], [0.11, 7.644, 7.9], [5.345, 5.358, 8.829], [9.906, 5.2, 14.532], [3.329, 9.028, 8.228], [9.567, 7.525, 5.52], [6.842, 2.643, 7.297], [7.871, 2.814, 11.266], [6.498, 5.119, 21.754], [5.267, 6.852, 11.243], [3.241, 3.586, 21.006], [4.251, 4.332, 11.107], [2.666, 7.323, 12.611], [6.902, 8.744, 12.573], [0.722, 5.558, 13.682], [0.867, 9.237, 12.463], [1.646, 1.377, 12.617], [10.307, 3.52, 25.499], [3.345, 9.484, 20.047], [6.738, 0.031, 21.889], [10.306, 10.211, 23.974], [5.056, 9.093, 23.687], [8.441, 3.987, 19.532], [5.23, 6.768, 21.332], [5.055, 6.371, 23.488], [5.056, 3.841, 23.678], [6.804, 3.522, 25.497], [10.006, 6.083, 17.283], [8.556, 9.096, 23.681], [5.173, 1.34, 21.392], [6.806, 4.96, 23.968], [10.308, 6.327, 25.439], [10.304, 1.078, 25.451], [3.165, 3.639, 16.243], [1.555, 9.091, 23.682], [0.017, 5.094, 21.84], [3.239, 5.066, 21.694], [1.555, 7.619, 25.071], [3.301, 2.349, 22.036], [10.39, 3.97, 20.145], [8.557, 3.846, 23.685], [5.908, 3.714, 13.316], [3.19, 8.056, 15.507], [0.134, 7.886, 21.729], [2.686, 9.75, 16.333], [5.063, 1.12, 23.49], [8.556, 6.373, 23.485], [3.303, 8.767, 25.501], [1.869, 3.172, 20.236], [5.466, 2.955, 15.7], [6.182, 7.948, 17.067], [6.52, 4.073, 20.045], [1.556, 2.372, 25.076], [8.434, 2.649, 17.9], [5.055, 7.62, 25.074], [6.427, 2.906, 18.164], [8.765, 9.059, 17.475], [10.308, 4.958, 23.968], [3.306, 6.324, 25.443], [1.56, 6.368, 23.485], [10.304, 8.768, 25.498], [3.306, 10.205, 23.973], [10.128, 9.903, 18.865], [6.805, 6.328, 25.442], [6.806, 8.769, 25.5], [8.557, 1.126, 23.49], [1.428, 1.279, 21.435], [1.558, 3.839, 23.681], [4.041, 0.74, 16.506], [3.307, 3.518, 25.498], [3.307, 4.957, 23.968], [8.555, 7.623, 25.07], [5.057, 2.374, 25.072], [3.308, 1.076, 25.442], [8.529, 0.856, 21.285], [1.552, 1.119, 23.493], [6.742, 7.826, 21.756], [8.616, 1.051, 16.527], [6.806, 10.211, 23.975], [8.686, 7.656, 21.397], [10.359, 0.054, 21.944], [5.509, 5.815, 19.42], [8.556, 2.373, 25.076], [0.503, 8.136, 18.736], [8.953, 1.104, 19.217], [6.81, 1.078, 25.45], [6.937, 2.337, 21.049], [3.218, 10.386, 21.856], [1.475, 6.582, 21.429], [4.126, 3.78, 14.478], [7.428, 4.642, 12.799], [7.662, 1.235, 13.447], [8.784, 9.394, 20.365], [1.79, 3.211, 10.878], [9.959, 2.623, 12.526], [6.886, 6.355, 13.351], [5.128, 8.244, 19.644], [7.114, 9.731, 16.957], [10.43, 3.292, 18.16], [4.611, 3.27, 20.206], [10.134, 0.587, 15.431], [4.432, 2.479, 17.295], [2.11, 10.3, 14.496], [3.305, 8.821, 18.042], [3.208, 7.652, 21.116], [7.274, 9.54, 15.085], [10.494, 4.408, 16.338], [6.225, 10.332, 13.403], [8.685, 3.868, 16.335], [4.722, 7.246, 18.084], [1.5, 0.047, 19.74], [0.955, 5.764, 19.526], [4.63, 0.45, 19.728]]}, "structure_after_r2SCAN": {"cell_angstrom": [10.5, 10.5, 31.0], "elements": "O O O O O O Si Si O Si Si O Si Si O O O Si O O O O O Si O Si O O O O O O Si O O Si Si Si O Si O O O O Si O O O Si O O Si Si Si O Si O O O Si O Si O O O Si O O O Si O O O Hf O Hf O O Hf O O O O O Hf Hf O O O O O O Hf O Hf O O O O Hf O O O O O O Hf Hf Hf Hf O O Hf O O O Hf Hf O O O Hf O O O Hf Hf Hf O Hf O O O Hf Hf O O Hf O O O O O Hf Te Te O O O O O O Te O O Te Te O O O O Te Te O Te O O O", "tags": "010010110101110000001111100001100101110110010101000011100010001111111111211221122212122212112112111122211112121122222122212122222121121112112111111111111111111111111111", "positions_angstrom": [[6.141, 8.973, 7.794], [1.781, 6.256, 14.658], [9.391, 1.949, 9.554], [10.166, 5.298, 6.748], [1.059, 7.761, 10.342], [6.963, 2.756, 8.906], [8.299, 3.178, 9.69], [1.96, 10.315, 12.916], [1.742, 6.793, 5.976], [4.238, 0.02, 10.845], [8.683, 5.002, 7.354], [8.987, 0.342, 11.544], [10.024, 6.484, 18.803], [3.252, 7.036, 14.185], [5.403, 3.307, 6.949], [3.148, 7.397, 8.153], [1.824, 9.548, 8.477], [3.17, 6.574, 6.748], [3.683, 3.306, 8.926], [4.172, 9.455, 9.543], [3.735, 1.54, 10.613], [0.595, 10.202, 16.931], [1.373, 4.119, 13.272], [3.354, 3.097, 10.463], [6.907, 4.967, 10.946], [0.199, 6.823, 6.498], [8.494, 9.266, 7.07], [4.538, 7.1, 6.02], [6.724, 8.22, 5.499], [9.816, 2.126, 21.312], [4.212, 5.615, 14.482], [7.877, 6.436, 7.133], [0.592, 8.653, 9.064], [3.295, 9.966, 12.053], [10.077, 9.801, 9.547], [9.05, 0.402, 9.947], [1.199, 7.689, 11.968], [5.87, 7.452, 12.653], [7.638, 0.006, 9.308], [8.619, 1.722, 12.257], [4.719, 7.865, 13.656], [3.407, 5.007, 7.0], [8.854, 4.558, 8.928], [0.199, 6.501, 12.498], [5.357, 8.448, 6.437], [8.692, 6.44, 19.754], [4.016, 9.436, 6.779], [5.715, 0.234, 11.486], [8.147, 7.855, 6.288], [7.968, 3.675, 6.669], [6.979, 1.038, 6.961], [7.304, 10.127, 7.782], [1.046, 2.834, 12.346], [5.388, 5.392, 10.497], [0.203, 2.073, 15.347], [4.506, 4.257, 7.915], [0.11, 7.644, 7.9], [5.345, 5.358, 8.829], [9.839, 5.174, 14.598], [3.329, 9.028, 8.228], [9.567, 7.525, 5.52], [6.842, 2.643, 7.297], [7.859, 2.797, 11.265], [6.166, 4.864, 21.792], [5.284, 6.852, 11.228], [2.928, 3.34, 21.044], [4.277, 4.323, 11.101], [2.633, 7.3, 12.605], [6.843, 8.793, 12.563], [0.663, 5.548, 13.762], [0.838, 9.216, 12.47], [1.622, 1.368, 12.621], [9.984, 3.263, 25.552], [3.014, 9.254, 20.101], [6.425, -0.208, 21.933], [9.982, 9.954, 24.027], [4.733, 8.835, 23.74], [8.126, 3.743, 19.537], [4.907, 6.525, 21.385], [4.732, 6.113, 23.54], [4.733, 3.584, 23.73], [6.481, 3.264, 25.55], [9.747, 5.878, 17.335], [8.232, 8.839, 23.734], [4.86, 1.096, 21.447], [6.482, 4.702, 24.02], [9.985, 6.07, 25.492], [9.98, 0.82, 25.504], [2.994, 3.556, 16.046], [1.232, 8.834, 23.735], [-0.301, 4.844, 21.886], [2.922, 4.818, 21.738], [1.232, 7.361, 25.124], [2.988, 2.113, 22.085], [10.074, 3.735, 20.203], [8.233, 3.588, 23.738], [5.953, 3.768, 13.358], [3.194, 8.059, 15.494], [-0.188, 7.641, 21.798], [2.597, 9.695, 16.356], [4.74, 0.862, 23.543], [8.232, 6.116, 23.538], [2.98, 8.51, 25.554], [1.547, 2.934, 20.285], [5.342, 2.961, 15.701], [5.986, 7.822, 17.17], [6.213, 3.844, 20.099], [1.232, 2.114, 25.129], [8.188, 2.457, 17.883], [4.732, 7.363, 25.127], [6.132, 2.654, 18.138], [8.561, 8.868, 17.454], [9.985, 4.7, 24.021], [2.983, 6.067, 25.496], [1.237, 6.111, 23.538], [9.981, 8.511, 25.551], [2.982, 9.948, 24.026], [9.863, 9.707, 18.903], [6.482, 6.07, 25.495], [6.483, 8.512, 25.553], [8.234, 0.868, 23.543], [1.108, 1.044, 21.5], [1.234, 3.581, 23.734], [3.992, 0.675, 16.567], [2.984, 3.261, 25.551], [2.984, 4.7, 24.021], [8.232, 7.366, 25.122], [4.734, 2.116, 25.125], [2.985, 0.819, 25.495], [8.21, 0.62, 21.32], [1.229, 0.861, 23.546], [6.425, 7.566, 21.802], [8.487, 0.859, 16.543], [6.483, 9.954, 24.028], [8.372, 7.455, 21.438], [10.043, -0.183, 21.984], [5.222, 5.602, 19.43], [8.233, 2.116, 25.129], [0.219, 7.927, 18.808], [8.66, 0.9, 19.217], [6.487, 0.821, 25.503], [6.622, 2.097, 21.065], [2.887, 10.136, 21.909], [1.16, 6.345, 21.498], [4.057, 3.736, 14.423], [7.45, 4.68, 12.824], [7.628, 1.193, 13.445], [8.492, 9.18, 20.379], [1.798, 3.253, 10.937], [9.936, 2.618, 12.534], [6.926, 6.402, 13.318], [4.807, 8.016, 19.714], [6.918, 9.573, 16.99], [10.15, 3.108, 18.173], [4.3, 3.035, 20.238], [9.998, 0.408, 15.457], [4.257, 2.458, 17.26], [2.063, 10.277, 14.51], [3.065, 8.667, 18.05], [2.884, 7.412, 21.162], [7.051, 9.445, 15.114], [10.279, 4.253, 16.392], [6.155, 10.352, 13.41], [8.492, 3.684, 16.294], [4.49, 7.089, 18.111], [1.198, -0.165, 19.786], [0.644, 5.536, 19.588], [4.313, 0.203, 19.795]]}, "run_times": ["melt and quench of 2 cells with the learned potential PET-MAD, 64 runs (168 atoms): 2,813 to 6,024 s each on 4 vCPUs (AMD EPYC, Intel Xeon).", "r²SCAN relaxation, 128 runs (168 atoms): 122 to 810 s each on 16 vCPUs (AMD EPYC, Intel Xeon).", "HSE06 single point, 4 runs (168 atoms): 427 to 714 s each on 16 vCPUs (AMD EPYC, Intel Xeon)."]}